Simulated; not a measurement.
{"formula": "Dy2O3", "space_group": "Ia-3", "property": "large polarons", "method": {"name": "r²SCAN, by Fröhlich's model and Feynman's solution of it, from the band masses, the Born charges and the vibrations at Γ", "program": "our DFT code", "known_error": "In our tests on six simple semiconductors and halides, the electrons' coupling lay within 20% of the value that follows from measurements in five (listed by Devreese, arXiv:cond-mat/0004497) and was half of it in CuCl (whose measured phonon we took from memory), and holes, edges of d or f bands and compounds of Pb, Bi or Po weren't tested; none of those tests used our PAW files with 4f in the core."}, "notes": ["With 4f held in the core, the band edges are those of the other electrons, and the real crystal may have a 4f level between them.", "Masses are in electron masses, at the polar phonons' energy from each band edge, and α is the Fröhlich coupling. The model leaves out short-range forces, which can trap a carrier whatever its α.", "Here k is in the reciprocal vectors of the cell that is given.", "The remaining notes are on the crystal's structure and ground state.", "Dy is calculated as trivalent, with its 4f electrons held in the core, so their moment and levels are left out. Its PAW file is pslibrary's, regenerated with an added f projector that was set by agreement with VASP.", "The gap in r²SCAN is usually too narrow, but the 4f levels that are left out, above all Pr's and Tb's, can really lie inside a wide gap, and make the real one narrower still."], "caution": "The crystal's structure or ground state is in some doubt; see the notes after the results.", "values": {"electron_frohlich_coupling": 1.83, "electron_polaron_binding_meV": 131, "electron_polaron_mass_m_e": 0.72, "hole_frohlich_coupling": null, "hole_polaron_binding_meV": null, "hole_polaron_mass_m_e": null, "mean_longitudinal_polar_phonon_meV": 70}, "structure": {"cell": {"a": 10.598}, "sites": [["Dy", "8a", 0, 0, 0], ["Dy", "24d", 0.2825, 0, 0.25], ["O", "48e", 0.0986, 0.141, 0.6295]], "relaxed_in": "r²SCAN", "starting_structure": "a calculated one from the Materials Project"}, "ground_state": {"method": "r²SCAN", "program": "our DFT code", "energy_above_hull_meV_per_atom": 0, "magnetic_order_without_4f_moments": "none"}, "notes_on_the_results": {"notes": ["ε∞ is 3.80 and ε₀ is 12.8, and 1/ε∞ − 1/ε₀, as a mean over directions, is 0.185. The longitudinal polar modes that screen most lie at about 71 meV.", "Electrons, at Γ: the conductivity mass is 0.51, and α uses ⟨√m⟩² = 0.50. Summed over the polar modes, α is 1.83, and with a mean phonon of 70 meV the length √(ħ/2mω) is 10.5 Å. The polaron is bound by 131 meV, and its mass is 0.72.", "Holes, at a point near k = (0.5, 0, 0): the conductivity mass is 5.2, and α uses ⟨√m⟩² = 4.6, over 2 bands. Summed over the polar modes, α is 5.57, and with a mean phonon of 70 meV the length √(ħ/2mω) is 3.4 Å. The polaron is bound by 429 meV, and its mass is 32. With the band's anisotropy, the coupling adds to the polaron's mass, to first order, as α = 6.22 would in a round band. The bands' mixing, which is left out, would make the polaron heavier. By direction and band, the masses run from about 1.3 to 16 or more, so one mass stands for them only roughly. The polaron's binding and mass are unsure, since so strongly coupled a carrier may well trap itself and hop, which a large polaron's model doesn't describe. None of these numbers for the holes counts as a value, since in some directions their band turns back short of the energy at which its mass is fitted, so that the fitted masses jump from one direction to the next.", "Each band within 0.12 eV of an edge is calculated out to 0.4 Å⁻¹ from it, and interpolated smoothly between the calculated directions. The conductivity mass is from the carriers' mean squared speed in those bands, by Boltzmann's weights. Their kT is set to two fifths of the phonons' energy, so that a parabolic band's current would be carried at that energy.", "For the coupling and the range of masses, a band is taken as a parabola in each direction, which understates α and the polaron's mass where it flattens further out. Where it doesn't reach the phonons' energy, the parabola is fitted where it comes nearest to that, and is rough. In the coupling, a split-off band counts by its Boltzmann factor at 300 K, or is left out if it's over 0.04 eV away and flat in some direction. A polaron's mass is the conductivity mass times the factor that Feynman's whole solution gives for the ellipsoid that best fits its band.", "The remaining notes are on the crystal's structure and ground state.", "Only estimates put some other structures of this formula higher, so one may still be lower. They rest partly on a stored DFT result in VASP's r²SCAN+rVV10, shifted by a fit to the scale of our DFT code's r²SCAN, and partly on a structure that a learned potential relaxed, and DFT didn't."]}, "run_times": {"this_property": ["Our DFT code, r²SCAN DFPT Γ-point phonons, permittivity and Born charges with their ground state (40 atoms, 3×3×3 k-mesh): 9.3 min on 16 vCPUs (AMD EPYC).", "Our DFT code, r²SCAN single point with band energies, 2 runs (40 atoms, 3×3×3 k-mesh): 24 s (bands at 56 k-points) and 41 s (bands at 98 k-points) on 16 vCPUs (Intel Xeon).", "Together these used 2.8 vCPU-hours."]}}